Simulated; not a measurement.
{"formula": "RbLiUCl5", "space_group": "C2/c", "property": "refractive index and optical absorption", "method": {"name": "r²SCAN+U by independent particles, moved to HSE06's gap, without excitons, local fields, phonons or spin–orbit coupling", "program": "dft", "known_error": "We have no test on magnets, and in our tests on 54 other crystals with direct gaps over 1.2 eV, it missed the refractive index measured below the gap by 3% on average."}, "notes": ["In a magnet one shift for all transitions is crude, and those within an ion's own shell, which colour many such crystals, are missing. With uranium, spin–orbit coupling could lower the edge by anything from almost nothing to about 1.2 eV, and no value from this spectrum is corrected for that. If p, d or f levels of uranium form a band edge, spin–orbit coupling mixes them, which can brighten a weak or forbidden transition, though not one that parity forbids. r²SCAN+U misplaces the f levels of uranium, so the transitions from or to them are unreliable.", "Spin–orbit coupling, which is left out, splits a partly filled f shell, and may change the gap and this spectrum markedly.", "The onsets share the error of HSE06's gap. We have no test on such magnets, and in our tests on four magnetic dioxides of actinides HSE06 missed the measured gap by 0.3 eV on average.", "The remaining notes are on the crystal's structure and ground state.", "The ground state's moments on uranium are the spins alone, without the orbital moments that spin–orbit coupling brings. The real moments on uranium, and their order, may be quite different, or they may vanish.", "In our tests on UO₂, CeO₂ and CeF₃, the gap in r²SCAN+U was about 1 to 3 eV too narrow (against the measured gaps in Chen and Kaltsoyannis, J. Phys. Chem. C 126, 11426, 2022; Lukens et al., Chemical Science, 2023; and Itoh et al., Journal of Luminescence, 2009).", "With spin–orbit coupling a gap in r²SCAN+U is usually too narrow, so it needn't be nearer the real one than the gap without.", "r²SCAN+U can choose the wrong magnetic order, or give one to a crystal that really has none."], "caution": "The crystal's structure or ground state is in some doubt; see the notes after the results.", "values": {"refractive_index_at_long_wavelengths": 1.65, "electronic_permittivity": 2.73, "refractive_index_at_589_nm": 1.69, "refractive_index_at_589_nm_by_polarisation": {"at 3° from a": 1.69, "along b": 1.69, "nearly perpendicular to the ab plane": 1.7}, "birefringence_at_long_wavelengths": 0.007, "birefringence_at_589_nm": 0.012, "abbe_number": 17, "onset_of_direct_absorption_at_1_per_μm_eV": 3.12, "onset_above_band_gap_eV": 0.02, "onset_of_direct_absorption_at_10_per_μm_eV": 3.19, "direct_absorption_at_589_nm_per_μm": 0, "efficiency_of_an_ideal_solar_cell_0.5_μm_thick_by_direct_absorption_percent": 3.2}, "structure": {"cell": {"a": 9, "b": 12.27, "c": 10.2, "beta": 112.59}, "sites": [["Rb", "4e", 0, 0.3529, 0.25], ["Li", "4e", 0, 0.6891, 0.25], ["U", "4a", 0, 0, 0], ["Cl", "4e", 0, 0.089, 0.25], ["Cl", "8f", 0.1128, 0.2017, 0.6183], ["Cl", "8f", 0.1862, 0.4298, 0.9262]], "relaxed_in": "r²SCAN+U (U = 1 eV on uranium)", "starting_structure": "a calculated one from the Alexandria database"}, "ground_state": {"method": "r²SCAN+U", "program": "dft", "energy_above_hull_meV_per_atom": 51, "magnetic_order": "ferromagnetic", "kind_of_order_is_decided_in_this_method": false}, "notes_on_the_results": {"notes": ["Every transition is moved up by 0.66 eV, which makes the least direct gap 3.12 eV, as in HSE06. The band gap in HSE06 is 3.09 eV, and without phonons nothing is absorbed between the two.", "The transition across r²SCAN+U's least direct gap, at Γ, is weak: its Kane energy 2|p|²/m is 0.35 eV, as a mean over polarisations. That is summed over the 3 transitions within about 0.03 eV of the lowest. No transition at that point up to 3.0 eV higher has a mean Kane energy of 1 eV. But absorption is strong just above that gap, so the transition across the least direct gap doesn't describe the edge.", "The polarisations' onsets lie close together: their spread, from where one reaches 1 per μm to where all do, is 0.03 eV.", "Up to 10 eV, the mean ε₂, smoothed by 0.1 eV, has peaks of 0.83 at 3.3 eV, 0.81 at 3.8 eV and 3.0 at 7.7 eV.", "Sunlight (AM1.5G) offers 1.4 mA/cm² above the band gap of 3.09 eV, of which a film 500 nm thick on a mirror, with no reflection at its front, absorbs 1.3. With only the radiative loss of a perfect absorber with that gap, a film's efficiency would be 3.2%.", "The remaining notes are on the crystal's structure and ground state.", "The magnetic order is undecided, since the lowest states are too close to rank with confidence."]}, "run_times": {"this_property": ["HSE06 single point with band energies (16 atoms, 18 k-points, bands at 5 k-points, spin-polarised): 6.5 min on 16 vCPUs (AMD EPYC).", "HSE06 single point with band energies (16 atoms, 18 k-points, bands at 5 k-points, spin-polarised): 7.9 min on 32 vCPUs (Intel Xeon).", "PBEsol+U single point, 2 runs (16 atoms, 9 k-points, spin-polarised): 21 s to 2.7 min each on 4 vCPUs (Intel Xeon).", "PBEsol+U search for the lowest filling of the orbitals (16 atoms, 9 k-points, spin-polarised, light settings): 3.4 min on 4 vCPUs (Intel Xeon).", "r²SCAN+U single point with independent-particle optics, 2 runs (16 atoms, 96 k-points, spin-polarised): 4.9 min (1 k-point for the optics, 56 empty bands) and 23 min (114 empty bands, k·p interpolation between the k-points) on 16 vCPUs (Intel Xeon).", "Together these used 14 vCPU-hours."]}}